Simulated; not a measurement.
{"formula": "K2ZnSb(SH)S3", "space_group": "P-1", "property": "point defect", "of": {"defect": "Sb vacancy"}, "method": {"name": "r²SCAN supercell at one k-point, searched from several starting structures in PBEsol, corrected for its size, and set against HSE06's band edges", "program": "VASP 6.6.1, with our DFT code for the band edges and the permittivity, and pydefect 0.10.1 for the correction"}, "notes": ["Charges from +3 to −3 were calculated, in a supercell of 54 atoms whose images lie 10.6 Å apart. There, at one mean-value k-point, away from Γ, VASP relaxed 41 defect structures with PBEsol, and then, with r²SCAN, the best at each charge that the defect held. A relaxation stops, often at its first step in the second functional, once it is predicted to gain under 4 meV more in the first or 8 meV in the second, and that gain is counted. One that runs out of steps may have up to 50 meV left. The size correction (after Kumagai and Oba) uses a static permittivity of 6.4 to 9.7 by axis.", "The remaining notes are on the crystal's structure and ground state.", "The gap in r²SCAN is typically 20 to 30% too narrow, by our tests."], "caution": "Some of these results are doubtful; see the notes after them.", "values": {"host_band_gap_eV": 3.69, "stable_charges": [2, 1, -1, -3], "further_charges_may_be_stable": true, "transition_levels": [{"charges": "+2/+1", "above_valence_band_eV": 0.04, "below_conduction_band_eV": 3.65}, {"charges": "+1/-1", "above_valence_band_eV": 2.05, "below_conduction_band_eV": 1.64}, {"charges": "-1/-3", "above_valence_band_eV": 2.1, "below_conduction_band_eV": 1.59}], "formation_energy_with_fermi_level_at_valence_band_top_eV": {"+3": 0.16, "+2": -0.33, "+1": -0.28, "0": 2.18, "-1": 3.82, "-2": 5.98, "-3": 8.02}, "formation_energy_with_fermi_level_in_mid_gap_eV": 1.56, "growth_for_these_energies": {"chemical_potentials_from_elements_at_0_K_eV": {"Sb": -0.93}, "in_equilibrium_with": ["elemental S", "solid ZnS from the Materials Project", "solid KSbS₂ from the Materials Project", "solid K₃SbS₄ from the Materials Project"]}, "opposite_growth": {"chemical_potentials_from_elements_at_0_K_eV": {"Sb": -0.53}, "in_equilibrium_with": ["solid ZnS from the Materials Project", "solid KSbS₂ from the Materials Project", "solid K₃SbS₄ from the Materials Project", "solid K₃SbS₃ from the Materials Project"], "adds_to_formation_energy_eV": 0.4}, "unpaired_electrons": {"+2": 1, "+1": 0, "-1": 0, "-3": 0}, "capture_of_a_carrier": {"charge_before": -3, "captures": "hole", "zero_phonon_line_eV": 2.04, "relaxation_energy_eV": 0.38, "mean_phonon_energy_meV": 49, "huang_rhys_factor": 7.7, "classical_barrier_to_nonradiative_capture_eV": 1.8, "emission_peak_if_radiative_eV": 1.66, "emission_width_at_300_K_eV": 0.37}}, "structure": {"cell": {"a": 7.101, "b": 7.383, "c": 8.703, "alpha": 78.2, "beta": 89.04, "gamma": 86.51}, "sites": [["K", "2i", 0.205, 0.154, 0.0563], ["K", "2i", 0.268, 0.8866, 0.5828], ["Zn", "2i", 0.2617, 0.6241, 0.2147], ["Sb", "2i", 0.2523, 0.395, 0.6188], ["H", "2i", 0.4009, 0.6319, 0.9069], ["S", "2i", 0.0062, 0.8049, 0.2948], ["S", "2i", 0.2192, 0.6129, 0.9501], ["S", "2i", 0.3041, 0.3216, 0.3589], ["S", "2i", 0.4956, 0.1804, 0.7573]], "relaxed_in": "r²SCAN", "starting_structure": "a calculated one from the Open Quantum Materials Database"}, "ground_state": {"method": "r²SCAN", "program": "our DFT code", "energy_above_hull_meV_per_atom": 0, "magnetic_order": "none"}, "notes_on_the_results": {"notes": ["Aligned by the mean electrostatic potential, HSE06's valence-band top lies 0.36 eV below r²SCAN's, and its conduction-band bottom 0.20 eV above r²SCAN's, whose gap is 3.13 eV with the supercell's settings. These values leave out spin–orbit coupling, which narrows the ground state's gap by 0.03 eV. Unless it is said below, a deep level stays put while those edges move, so its depth changes by that edge's shift.", "The level (+1/−1) takes more than one electron at once (negative U), and there the charge 0 lies 0.42 eV higher. The level (−1/−3) takes more than one electron at once, but there the charge −2 lies 0.06 eV higher, so near that a negative U isn't shown.", "At a charge of −3, one K atom nearby moves 2.8 Å, into the empty site, and then has 6 S at 3.11 to 3.46 Å, 1 H at 3.25 Å and 2 Zn at 3.54 to 3.72 Å. At a charge of −1, one K atom nearby moves 2.6 Å towards the site, and then has 7 S at 3.16 to 3.82 Å, 1 H at 3.42 Å and 1 Zn at 3.50 Å, and two S have formed a bond of 2.10 Å. At a charge of +1, one S atom nearby moves 2.3 Å, into the empty site, and then has 2 S at 2.06 to 2.10 Å. At a charge of +2, with one unpaired electron and 82% of the atoms' spin on three S, one S atom nearby moves 3.4 Å, into the empty site, and then has 2 S at 2.00 Å.", "At a charge of +3 it or the atoms near it can rearrange, but the best such structure that was found misses being stable by 0.48 eV where it comes nearest: one S atom nearby moves 3.4 Å, into the empty site, and then has 3 S at 2.04 to 2.15 Å, and 6 atoms have between them formed 3 S–S bonds of 2.04 to 2.15 Å and 1 S–Sb bond of 2.92 Å.", "By these energies the crystal can't form from H₂ at 1000 K and 1 bar (−0.71 eV for H), so the growth that needs the least of that gas is taken, whether or not it is the best.", "At a charge of −3 the defect can capture a hole from the valence-band top, which frees 2.04 eV. The atoms then move, by 3.0 amu^½ Å in mass-weighted distance, and give 0.38 eV to phonons, so the emission peaks at 1.66 eV. Of that relaxation, 0.19 eV is the correction for the cell's size, mostly for the ions' polarisation beyond it. The motion and its forces are only those within the cell. By the forces that set off that motion, the phonons' mean energy is 49 meV, and so the Huang–Rhys factor is 7.7. That makes the band 0.32 eV wide at half its height in the cold, and 0.37 eV at 300 K. The two states' parabolas cross 1.8 eV up, which is the classical barrier to capture without light. Any error in HSE06's gap passes into these energies. This capture is at the level (−2/−3), 2.04 eV above the valence-band top and 1.65 eV below the conduction-band bottom. That isn't among the levels above, since the state at a charge of −2 misses being stable by 0.06 eV where it comes nearest. In that state, with one unpaired electron and 80% of the atoms' spin on three S, one K atom nearby moves 2.6 Å towards the site, and then has 6 S at 3.16 to 3.36 Å, 1 H at 3.18 Å and 2 Zn at 3.49 to 3.84 Å. Stiff modes rule the phonons' mean energy, so the Huang–Rhys factor is a lower bound. The hole is taken from its band's edge, though by this method it first traps itself in this crystal, by perhaps 0.25 eV, which would lower the zero-phonon line by as much. In our tests in GaN, this method's emission peaks were 0.15 to 0.9 eV too low.", "At a charge of +3 and −2 at least one starting structure didn't settle, or rearranged the whole cell, and is left out. At the higher charges, the vacancy's holes can bond the anions around it in many ways. So further starting structures brought those anions together, or moved one towards the empty site. The most promising new structures, if any, were also relaxed in r²SCAN, and count where it finds them clearly lower. A still lower one isn't ruled out. That near the valence-band top, and at so high a charge, (+2/+1) may not lie in the gap at all, given the error of the correction for the cell's size.", "With the Fermi level less than 0.28 eV above the valence-band top, or less than 1.02 eV below the conduction-band bottom, its energy is below zero, so it would form until it had pushed the Fermi level back.", "The size correction reaches 2.6 eV, so the energy at a charge of −3 is less sure. The level (+2/+1) lies inside r²SCAN's own valence band, and would leave the gap if it moved with that edge to HSE06's. By this method, the last hole at a charge of +2 is bound hardly more deeply, if at all, than one that traps itself in the perfect crystal, which gains perhaps 0.25 eV with its self-interaction avoided. So it may belong or pass to the host, and that charge may not be stable. At a charge of −3 it has in effect become K on Sb's site beside a vacancy of K. No barrier to that change was calculated, so a plain vacancy may persist, with other levels. Only the nearest neighbours are listed, so longer bonds may be left out. HSE06 often makes so wide a gap too narrow, by a few tenths of an eV or, in the widest, by over 2 eV, so levels may lie further from one edge or both than is given, and one just inside the true gap may be missed. The edges' error also passes into the formation energies of charged states, and of those with a shallow or localised carrier."], "on_the_method": {"known_error": "This sort of defect wasn't checked systematically, but donors' levels deeper than 0.1 eV were 0.4 eV from measured ones on average, and anion vacancies' 0.6 eV; formation energies were 0.5 eV off for Schottky and Frenkel pairs, nearly all in halides, and a like calculation of neutral oxygen vacancies was 0.8 eV off."}}, "run_times": {"this_property": ["Our DFT code, r²SCAN single point (18 atoms, 24 k-points): 14 s on 4 vCPUs (AMD EPYC).", "Our DFT code, HSE06 single point with band energies (18 atoms, 18 k-points, bands at 5 k-points): 3.5 min on 16 vCPUs (AMD EPYC).", "Our DFT code, r²SCAN single point with band energies (18 atoms, 48 k-points, bands at 4 k-points): 6 s on 16 vCPUs (AMD EPYC).", "Our DFT code, r²SCAN DFPT Γ-point phonons, permittivity and Born charges with their ground state (18 atoms, 24 k-points, further k-points of its own for the field's response): 75 s on 16 vCPUs (AMD EPYC).", "pydefect, finite-size charge corrections, 47 runs: 2 to 3 s each on 4 vCPUs, summing to 1.7 min.", "Its runs, timed or not, include those on the perfect crystal, and any on an element, but not those behind its hull of competing phases."]}}